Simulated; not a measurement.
{"formula": "Sc", "space_group": "R-3m", "property": "orbital make-up of the electronic states", "method": {"name": "r²SCAN, with Löwdin's projections of the states", "program": "our DFT code", "known_error": "In our tests on 61 crystals, our DFT code and VASP agreed within 0.05 eV on a centre and 1 point on a share nine times in ten, but another choice of orbitals often changes a share by 10 to 60% of itself, and typically moves a centre by 0.1 eV, or by 0.3 for an early metal's d and 0.7 for a metal's p."}, "notes": ["Our DFT code projects the states on free atoms' orbitals, made orthogonal by Löwdin's method, and our own script averages over energy, so counts and shares are approximate.", "A shell's centre is the mean energy of the middle 80% of its filled states, over all its element's atoms, and its marks are the means around their 10% and 90% points. Its count includes its share of the bonds, so a formally empty shell has one too.", "Energies are from the Fermi level, and states are counted down to −17 eV. A shell may have gaps between its marks, so its centre is a mean and needn't be a level. Weight in a distant band can pull a mark far out, and the centre too.", "Densities of states are of both spins, and are converged to about 5%, except beside narrow peaks and in dips. Those at the Fermi level are averaged over about 0.1 eV, so beside a steep edge they take in its tail.", "The rest of the states lies in shells that aren't named, such as most elements' outer s, or in no orbital, as between the atoms. Most metals' empty p shells aren't projected on, so their neighbours' counts and shares take in part of that weight.", "The d shell of Sc is wide enough to take in part of the neighbours' states, so its weight in the filled states and at the Fermi level can be too high.", "The remaining notes are on the crystal's structure and ground state.", "r²SCAN can give a metal moments that are too large, or that the real one lacks, and can choose the wrong order."], "caution": "The crystal's structure or ground state is in some doubt; see the notes after the results.", "values": {"filled_shells": {"Sc 3d": {"electrons_per_atom": 1.9, "centre_eV": -0.91, "lower_mark_eV": -2.0, "upper_mark_eV": -0.2}}, "states_at_the_fermi_level_per_eV_per_atom": 0.78, "mean_states_per_eV_per_atom_in_ranges_from_the_fermi_level": {"−1.5 to 0 eV": 1.19, "−0.3 to 0 eV": 1.06, "0 to 0.3 eV": 0.83, "0 to 1.5 eV": 1.67}, "shares_at_the_fermi_level_percent": {"Sc 3d": 86, "the rest": 14}, "states_at_the_fermi_level_per_eV_per_atom_of_its_element": {"Sc 3d": 0.67}}, "structure": {"cell": {"a": 3.279, "c": 24.117}, "sites": [["Sc", "3a", 0, 0, 0], ["Sc", "6c", 0, 0, 0.2224]], "relaxed_in": "r²SCAN", "starting_structure": "a calculated one from the Open Quantum Materials Database"}, "ground_state": {"method": "r²SCAN", "program": "our DFT code", "energy_above_hull_meV_per_atom": 21, "magnetic_order": "antiferromagnetic"}, "notes_on_the_results": {"notes": ["Within 1.5 eV of the Fermi level the density of states, per eV and atom and averaged over about 0.1 eV, is highest (2.24) at +1.00 eV. Within 1.5 eV of the Fermi level it is lowest (0.74) at +0.10 eV.", "The remaining notes are on the crystal's structure and ground state.", "Another structure of this formula, a measured one (COD 9011704) in space group P6_3/mmc, lies 21 meV per atom below the crystal.", "In its magnetic order, a distortion shifts atoms by up to 0.01 Å, which is averaged out in the structure that is given."]}, "run_times": {"this_property": ["Our DFT code, r²SCAN single point with density of states (12 atoms, 12×12×12 k-mesh, 23×23×23 k-mesh for the density of states, spin-polarised): 6.0 min on 16 vCPUs (Intel Xeon)."]}}